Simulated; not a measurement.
{"formula": "CaPdF6", "space_group": "R-3m", "property": "band gap under pressure", "method": {"name": "r²SCAN, from cells of slightly less and more volume with the shape and atoms relaxed, at 0 K", "program": "dft", "known_error": "In our tests of r²SCAN on nine mostly stiff crystals without moments, the gap's dE/d ln V was on average 1.0 eV from the measured one and its dE/dP 7 meV per GPa, though a soft crystal's error per GPa can be many times that."}, "notes": ["The remaining notes are on the crystal's structure and ground state.", "In our tests on compounds of Rh, Ir, Pd, Pt or Au with oxygen or a halogen, the gap in r²SCAN was typically 30 to 50% narrower than HSE06's, which may itself be too wide."], "caution": "Some of these results are doubtful; see the notes after them.", "structure": {"cell": {"a": 7.059, "c": 6.781}, "sites": [["Ca", "3a", 0, 0, 0], ["Pd", "3b", 0, 0, 0.5], ["F", "18h", 0.1202, 0.8798, 0.6795]], "relaxed_in": "r²SCAN", "starting_structure": "a calculated one from the Alexandria database"}, "values": {"gap_slope_with_pressure_meV_per_GPa": 2.3, "gap_slope_with_log_volume_eV": -0.16, "least_direct_gap_slope_with_log_volume_eV": -0.56, "hydrostatic_bulk_modulus_GPa": 68.4}, "ground_state": {"method": "r²SCAN", "program": "dft", "energy_above_hull_meV_per_atom": 48, "band_gap_eV": 2.38, "magnetic_order": "none"}, "notes_on_the_results": {"notes": ["With 2% less and more volume (steps of 0.02 in ln V), and the shape and atoms relaxed, the pressure changes by +1.47 and −1.26 GPa, which is a bulk modulus of 68.4 GPa. Each 1% of volume changes a by 0.45% and c by 0.09%.", "The r²SCAN gap changes by +4 meV when squeezed and by −2 meV when stretched, so dE/d ln V is −0.16 eV and dE/dP is 2.3 meV per GPa.", "The least direct gap changes by +12 meV when squeezed and by −10 meV when stretched, so its dE/d ln V is −0.56 eV and its dE/dP is 8.2 meV per GPa.", "In this method a strain lowers the structure's energy, so it is mechanically unstable, and these results are for it with its symmetry kept.", "A slope of under 1 eV in the volume is within the method's error, so even its sign is unsure.", "The remaining notes are on the crystal's structure and ground state.", "The crystal lies 48 meV per atom above another structure of this formula, a measured one (COD 1537399) in space group R-3."]}, "run_times": {"this_property": ["r²SCAN relaxation in a fixed cell, 7 runs (8 atoms, 432 k-points): from 15 s (1 step) to 28 s (3 steps) on 4 vCPUs (Intel Xeon), summing to 2.6 min.", "r²SCAN single point with band energies, 3 runs (8 atoms, 100 k-points): from 8 s to 9 s (both of those: bands at 40 k-points) on 4 vCPUs (Intel Xeon), summing to 26 s.", "Together these used 12 vCPU-minutes."]}}